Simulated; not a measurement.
{"material": "amorphous Si₆₇P₂₈K₅ oxide", "family": "silicate glasses and oxynitrides", "design": {"base": "Si", "second": "P", "second_percent": 28, "third": "K", "third_percent": 5, "fourth": null, "fourth_percent": 0, "nitrogen": 0}, "nominal_atomic_percent": {"K": 1.63, "O": 67.37, "P": 9.14, "Si": 21.86}, "method": "One cell of this glass, which learned potentials quenched from the melt and DFT then relaxed. One cell's values scatter about the glass's. Springs kept the hot anions from pairing. So fast a quench leaves more disorder than a real glass has, and the composition may really crystallise or unmix. VASP then calculated the cells in r²SCAN+rVV10 at one k-point, without spin. A cell counts as relaxed if no force is over 0.15 eV/Å. A learned potential proposes how the ions follow a strain or a field, and directions in which it slides are pinned. That can leave one cell's modulus a fifth too high. The moduli are Voigt's averages, an upper bound. Neighbours are counted within 1.32 times the cation's usual distance to its three nearest anions, and their means are over the cations. The mean bond length averages each kind of bond's median. The formation energy is from the elements' crystals and molecules, whose runs had their own cutoff and k-meshes, with no correction. The electrons' responses are plain r²SCAN's. The spectrum is of independent electrons on a finer mesh, with the empty bands raised by HSE06's shift. Tauc's line is fitted where α is 30,000 to 200,000 per cm, and no gap is given where it ends well below the cells' lowest transitions. The index is at 633 nm, from ε∞ in a finite field, with that spectrum's dispersion.", "check_against_measurements": {"summary": "Against measurements on dense films and bulk glasses of oxides and oxynitrides, this method's mean error, and its root-mean-square error in a change, were: density 1% low and 5% (45 cases); Young's modulus 18% low and 21% (29 cases); index 1% high and 3% (34 cases); dielectric constant κ 3% low and 37% (76 cases); Tauc gap 13% low and 23% (31 cases, and 1 with no value). Over amorphous materials of all sorts, they were 1% high and 2% for 50 bond lengths, and 1% high and 13% for 53 coordination numbers. No formation energy or thermal conductivity was compared.", "properties": {"density": {"bar": "met", "least_change_taken_as_resolved": "12%"}, "Young's modulus": {"bar": "missed, with an error in a change of 21% (23% among films), against a bar of 11% and 64% for predicting no change", "least_change_taken_as_resolved": "26%"}, "refractive index": {"bar": "missed, with an error in a change of 4.1% among films, against a bar of 3.5% and 19% for predicting no change", "least_change_taken_as_resolved": "7%"}, "dielectric constant κ": {"bar": "missed, with an error in a change of 37% (45% among films), against a bar of 15% and 90% for predicting no change", "least_change_taken_as_resolved": "57%"}, "Tauc gap": {"bar": "missed, with an error in a change of 23%, against a bar of 9% and 39% for predicting no change", "least_change_taken_as_resolved": "26%"}, "mean bond length": {"bar": "missed, with an error in a change of 2.7% among films, against a bar of 2% and 22% for predicting no change", "least_change_taken_as_resolved": "4%"}, "mean coordination number": {"bar": "missed, with an error in a change of 13% (15% among films), against a bar of 10% and 69% for predicting no change", "least_change_taken_as_resolved": "17%"}}}, "atoms_in_the_cell": {"K": 1, "O": 67, "P": 9, "Si": 22}, "density_g_per_cm3": 1.975, "youngs_modulus_gpa": 40.76, "mean_coordination": 4.062, "mean_bond_length_angstrom": 1.661, "formation_energy_ev_per_atom": -2.74, "static_dielectric_constant": 3.639, "refractive_index": 1.41, "tauc_gap_ev": 7.666, "bulk_modulus_gpa": 24.227, "shear_modulus_gpa": 16.711, "electronic_dielectric_constant": 1.968, "hse06_gap_between_levels_at_gamma_ev": 5.726, "failures": [], "structure_from_the_learned_potential": {"cubic_cell_side_angstrom": 11.886, "positions_angstrom": {"K": [[1.922, 8.586, 11.357]], "O": [[10.073, 5.102, 5.482], [8.936, 3.103, 7.783], [6.936, 11.528, 2.142], [6.304, 8.452, 5.511], [9.892, 4.646, 9.613], [8.89, 1.45, 3.609], [3.946, 9.817, 10.311], [10.809, 5.351, 2.979], [6.25, 1.54, 3.837], [7.626, 10.272, 6.771], [6.559, 7.468, 3.3], [1.855, 3.083, 2.502], [7.865, 6.558, 5.224], [5.115, 5.101, 10.907], [7.538, 3.51, 2.698], [0.568, 4.181, 4.566], [1.775, 1.864, 4.854], [2.209, 0.607, 1.737], [0.28, 4.343, 10.631], [2.169, 5.69, 6.843], [5.597, 0.874, 7.138], [7.453, 8.339, 0.84], [0.623, 7.648, 7.336], [3.93, 7.133, 11.866], [2.164, 2.697, 9.865], [2.953, 10.086, 1.823], [4.951, 10.325, 6.745], [4.363, 0.057, 2.89], [8.481, 6.249, 2.079], [8.505, 8.83, 4.228], [8.502, 5.679, 7.586], [0.042, 5.32, 8.247], [10.664, 6.433, 0.659], [10.839, 8.743, 11.491], [6.175, 10.883, 4.535], [10.219, 10.922, 7.046], [10.022, 7.52, 6.508], [7.764, 11.454, 11.513], [0.797, 11.616, 6.153], [11.636, 9.336, 5.491], [5.905, 11.322, 9.668], [9.517, 4.07, 1.062], [1.959, 6.77, 9.254], [10.663, 11.638, 4.527], [5.349, 2.647, 10.339], [7.615, 9.309, 10.133], [8.343, 0.845, 6.634], [3.359, 0.267, 6.135], [8.445, 11.468, 8.942], [3.571, 2.496, 0.53], [0.927, 2.35, 0.157], [3.881, 0.426, 10.774], [2.208, 11.304, 3.929], [10.314, 2.16, 5.667], [5.777, 1.146, 0.481], [7.107, 3.826, 0.085], [0.062, 6.806, 4.849], [8.305, 1.68, 0.956], [7.83, 3.073, 5.355], [7.245, 4.317, 9.424], [11.519, 1.972, 9.894], [11.224, 6.64, 10.184], [6.004, 6.195, 1.087], [8.901, 7.144, 10.905], [3.732, 11.557, 8.47], [6.251, 7.22, 10.71], [11.508, 1.997, 3.356]], "P": [[0.818, 2.63, 10.449], [4.358, 11.138, 9.871], [2.941, 11.357, 2.533], [5.195, 6.473, 11.629], [1.484, 6.409, 7.91], [10.408, 7.364, 11.325], [11.359, 5.157, 9.642], [7.423, 7.901, 4.55], [4.5, 11.803, 7.108]], "Si": [[8.615, 4.434, 8.594], [9.86, 5.497, 1.727], [6.315, 10.045, 5.887], [7.603, 2.414, 3.893], [4.596, 1.734, 11.441], [8.866, 2.339, 6.389], [8.121, 3.262, 1.193], [11.278, 10.863, 5.818], [0.96, 2.81, 3.827], [7.213, 0.5, 0.801], [1.993, 0.336, 5.275], [7.142, 7.088, 1.839], [2.14, 2.167, 1.204], [8.69, 11.345, 7.349], [5.93, 0.036, 3.349], [11.558, 7.835, 6.04], [7.446, 10.907, 10.049], [11.363, 5.348, 4.497], [9.14, 6.212, 6.21], [6.242, 3.952, 10.624], [7.561, 8.081, 11.125], [10.361, 1.316, 4.264]]}}, "structure_relaxed_by_dft": {"cubic_cell_side_angstrom": 11.907, "positions_angstrom": {"K": [[1.921, 8.608, 11.354]], "O": [[10.087, 5.111, 5.493], [8.948, 3.104, 7.793], [6.942, 11.543, 2.141], [6.323, 8.471, 5.514], [9.916, 4.639, 9.625], [8.912, 1.469, 3.605], [3.979, 9.857, 10.351], [10.813, 5.366, 2.986], [6.269, 1.542, 3.83], [7.641, 10.285, 6.79], [6.58, 7.475, 3.311], [1.864, 3.09, 2.516], [7.878, 6.574, 5.238], [5.138, 5.107, 10.939], [7.558, 3.522, 2.697], [0.557, 4.186, 4.57], [1.794, 1.876, 4.875], [2.242, 0.623, 1.75], [0.29, 4.36, 10.646], [2.155, 5.693, 6.862], [5.584, 0.884, 7.123], [7.459, 8.354, 0.844], [0.613, 7.648, 7.344], [3.93, 7.134, 11.856], [2.169, 2.708, 9.908], [2.948, 10.116, 1.837], [4.969, 10.348, 6.757], [4.37, 0.044, 2.918], [8.481, 6.245, 2.063], [8.52, 8.835, 4.237], [8.531, 5.685, 7.606], [0.023, 5.329, 8.261], [10.668, 6.442, 0.651], [10.86, 8.744, 11.491], [6.203, 10.908, 4.547], [10.233, 10.943, 7.053], [10.034, 7.534, 6.514], [7.774, 11.474, 11.532], [0.781, 11.647, 6.153], [11.656, 9.354, 5.503], [5.928, 11.348, 9.676], [9.545, 4.069, 1.065], [1.938, 6.775, 9.262], [10.667, 11.652, 4.53], [5.375, 2.654, 10.355], [7.621, 9.324, 10.155], [8.345, 0.841, 6.646], [3.348, 0.221, 6.155], [8.468, 11.479, 8.959], [3.588, 2.505, 0.533], [0.937, 2.366, 0.167], [3.913, 0.442, 10.78], [2.2, 11.346, 3.93], [10.326, 2.15, 5.681], [5.793, 1.155, 0.483], [7.129, 3.843, 0.087], [0.052, 6.814, 4.86], [8.318, 1.684, 0.956], [7.849, 3.076, 5.362], [7.274, 4.331, 9.452], [11.543, 2.001, 9.926], [11.225, 6.632, 10.204], [5.993, 6.223, 1.091], [8.915, 7.157, 10.923], [3.761, 11.576, 8.488], [6.263, 7.224, 10.736], [11.544, 1.987, 3.376]], "P": [[0.822, 2.65, 10.485], [4.386, 11.17, 9.89], [2.949, 11.385, 2.545], [5.201, 6.482, 11.646], [1.461, 6.408, 7.922], [10.421, 7.37, 11.341], [11.374, 5.157, 9.661], [7.436, 7.911, 4.56], [4.507, 11.818, 7.113]], "Si": [[8.634, 4.434, 8.609], [9.871, 5.504, 1.725], [6.334, 10.062, 5.896], [7.618, 2.427, 3.894], [4.616, 1.749, 11.461], [8.874, 2.334, 6.4], [8.141, 3.267, 1.192], [11.287, 10.882, 5.821], [0.969, 2.815, 3.841], [7.228, 0.5, 0.803], [1.992, 0.34, 5.289], [7.145, 7.098, 1.843], [2.155, 2.18, 1.211], [8.703, 11.365, 7.362], [5.945, 0.035, 3.356], [11.569, 7.85, 6.047], [7.467, 10.925, 10.068], [11.373, 5.356, 4.502], [9.151, 6.222, 6.221], [6.264, 3.962, 10.646], [7.571, 8.092, 11.148], [10.376, 1.314, 4.27]]}}, "run_times": ["melt and quench on the learned potential PET-MAD-S 1.6 (with VASP's single points, to correct its pressure), 6 runs (96 to 104 atoms): 4,687 to 5,685 s each on 4 vCPUs (AMD EPYC).", "r²SCAN+rVV10 relaxation in VASP, 6 runs (96 to 104 atoms): 238 to 661 s each on 16 vCPUs (AMD EPYC, Intel Xeon).", "r²SCAN response to a field in VASP, 4 runs (96 to 104 atoms): 1,009 to 2,187 s each on 16 vCPUs (AMD EPYC, Intel Xeon).", "r²SCAN response to a field in VASP (again, by damped steps, as the Born charges had missed their sum rule), 2 runs (96 to 99 atoms): 2,075 to 3,168 s each on 16 vCPUs (AMD EPYC).", "r²SCAN+rVV10 force constants in VASP, 4 runs (96 to 104 atoms): 474 to 941 s each on 16 vCPUs (AMD EPYC, Intel Xeon).", "r²SCAN+rVV10 elastic constants in VASP, 6 runs (96 to 104 atoms): 637 to 1,464 s each on 16 vCPUs (AMD EPYC, Intel Xeon).", "HSE06 levels in VASP, 4 runs (96 to 104 atoms): 86 to 222 s each on 16 vCPUs (AMD EPYC).", "r²SCAN optical spectrum in VASP, 4 runs (96 to 104 atoms): 399 to 569 s each on 16 vCPUs (AMD EPYC, Intel Xeon)."]}